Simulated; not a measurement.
{"material": "amorphous SiO₂/largely crystalline HfO₂ with an oxide layer of 50% Bi and 50% Ge", "family": "dipole layers between amorphous silica and largely crystalline hafnia", "design": {"dopant": "Ge", "codopant": "Bi", "share": 50}, "added_cations_1e14_per_cm2": {"Bi": 3.63, "Ge": 3.63}, "method": "Learned potentials made this structure. NEP89 quenched the two films, and PET-MAD relaxed them, and then, with every mass set to 25 u, melted the middle of the stack at 5000 K, held it at 3200 K for 4.5 ps, cooled it to 1400 K in 9 ps and then to 100 K, and relaxed it. r²SCAN at 500 eV (PAW, Γ point, dipole correction) then relaxed it for up to 12 steps, towards 0.12 eV/Å. Atoms tagged 0 stayed where the potentials put them, and those tagged 2 moved as one body. The undoped stacks' and crystalline oxides' values were calculated beforehand in the DFT code, with the same PAW files. A threshold shift is the vacuum step of a blank, which is the same stack with a layer of HfO₂, less this stack's.", "check_against_measurements": "This method missed its check: for six elements, differences between mean shifts were 0.32 V off, where 0.25 was allowed and predicting no change gives 0.44. That supports a large change's direction, and not its size. The other quantities are unchecked. No measured shift was compared for Bi. No measured shift was compared for Ge.", "limits": "There is no silicon channel, gate metal or fixed charge, and the layer was put at the interface by hand. The potentials have no explicit long-range electrostatics. PET-MAD's energies favour large dipoles more than r²SCAN's do, so it probably exaggerates differences between layers. The slab's free faces can set its gap. The melt's height is fixed by an assumed volume for each oxide, which the added thickness mostly repeats.", "note": "This is one small glass. Its step scatters from glass to glass by 0.6 to 1.2 V, depending on the layer, so only the mean of many is a prediction. A state's shares are as the DFT code divides it among the atoms, and another division would give other shares.", "zero_of_the_shifts": "The blank only adds HfO₂ to HfO₂, which should shift nothing, yet its vacuum step lies 0.26 ± 0.05 V from that of the stack with no layer, for an unknown cause. So the zero of these shifts is unsure by about that much, and those from the blank were mostly more negative than the measured ones.", "threshold_shift_of_all_cells_V": {"mean": -0.493, "standard_error": 0.067, "cells": 128, "mean_from_the_stack_with_no_layer": -0.228}, "r2SCAN": {"vacuum_step_hafnia_less_silica_eV": -0.354, "slab_gap_eV": 2.316, "highest_filled_state_shares": {"O": 0.95, "Si": 0.0, "Hf": 0.05, "Bi": 0.0, "Ge": 0.0}, "lowest_empty_state_shares": {"O": 0.38, "Si": 0.01, "Hf": 0.0, "Bi": 0.6, "Ge": 0.0}, "threshold_shift_V": -1.171, "largest_force_left_eV_per_angstrom": 0.088, "dopants": {"Bi": {"effective_coordination_number": 3.55, "oxygen_bond_angstrom": 2.155, "share_of_its_oxygens_on_Si": 0.33, "share_of_its_oxygens_on_Hf": 0.6}, "Ge": {"effective_coordination_number": 3.96, "oxygen_bond_angstrom": 1.75, "share_of_its_oxygens_on_Si": 0.29, "share_of_its_oxygens_on_Hf": 0.57}}, "Si_O_Si_bridges": 39, "oxygens_on_one_Si": 18, "O_O_bonds": 0}, "structure_from_the_learned_potentials": {"cell_angstrom": [10.5, 10.5, 30.0], "elements": "O Si Si O O O Si O O O O Si O Si Si O Si Si O O O Si Si O O O O O O O O O Si O O O Si Si O O O Si O O O O Si O Si O Si O O O O Si O O Si Si O O Si Si O O Si O Si O O O Hf O O Hf O O Hf O O O Hf Hf Hf O O Hf O O Hf O O Hf O O O Hf O O O O O O Hf Hf O O O O O O O O O O O Hf Hf O O O O O O Hf Hf O O Hf O O Hf Hf Hf O O O O Hf O Hf Hf Hf O O O Bi O Ge Bi O Bi O Ge O O Ge O O O O Ge O O Bi", "tags": "1101111001111010111110111011011110010100000000110000011001111100100100001221221122211221221112221111111221112112122212211121221222112222211112211111111111111111111111", "positions_angstrom": [[2.35, 1.513, 12.092], [2.298, 8.498, 9.523], [0.545, 3.571, 9.094], [9.173, 4.696, 12.289], [0.06, 4.71, 10.118], [4.564, 3.184, 12.047], [3.994, 3.62, 15.915], [4.433, 6.752, 5.507], [5.133, 9.379, 6.003], [0.451, 0.386, 10.457], [4.824, 5.502, 9.679], [9.643, 5.619, 11.066], [4.604, 5.737, 12.188], [8.955, 9.348, 7.143], [4.111, 0.921, 14.67], [5.259, 4.156, 5.563], [0.05, 8.484, 11.583], [0.982, 1.651, 11.278], [9.626, 6.72, 15.617], [4.354, 1.292, 10.369], [10.472, 6.854, 11.775], [8.358, 6.497, 8.397], [10.427, 8.024, 16.167], [1.554, 7.69, 16.203], [1.39, 2.606, 10.02], [4.256, 7.725, 7.944], [8.672, 6.374, 9.988], [2.936, 4.86, 15.96], [6.817, 6.023, 8.321], [5.46, 0.594, 15.517], [9.342, 8.983, 10.622], [10.388, 1.969, 12.469], [4.891, 10.403, 9.66], [9.848, 2.943, 8.119], [9.446, 10.3, 8.357], [3.665, 2.498, 14.78], [4.066, 5.213, 5.941], [3.923, 1.716, 11.872], [5.896, 3.523, 7.973], [5.955, 1.586, 6.048], [10.474, 4.151, 5.83], [6.244, 3.152, 6.427], [1.408, 8.662, 8.18], [2.59, 8.597, 5.94], [10.284, 9.016, 6.218], [8.441, 7.936, 7.717], [5.576, 4.454, 11.911], [8.451, 1.136, 10.267], [6.064, 0.06, 6.661], [7.864, 3.404, 6.241], [1.165, 8.214, 6.647], [2.559, 4.74, 5.493], [1.379, 4.453, 7.996], [6.082, 9.902, 10.602], [2.988, 10.462, 15.276], [1.242, 4.994, 6.445], [0.971, 6.608, 6.476], [2.665, 6.856, 9.678], [6.955, 1.18, 15.637], [9.467, 10.463, 9.936], [1.75, 4.489, 12.756], [6.548, 4.203, 10.549], [9.262, 3.897, 6.905], [3.867, 6.323, 8.734], [3.548, 9.484, 9.627], [5.434, 0.229, 8.161], [4.122, 8.143, 6.346], [1.519, 8.62, 10.901], [6.134, 4.733, 9.034], [9.126, 5.378, 7.547], [7.634, 10.082, 6.504], [3.843, 5.244, 7.54], [9.661, 0.664, 16.917], [5.513, 7.627, 22.69], [5.511, 10.35, 22.497], [8.824, 5.044, 20.308], [9.012, 7.626, 22.689], [7.264, 5.14, 24.451], [0.422, 7.36, 19.114], [0.042, 6.258, 20.766], [9.015, 10.35, 22.497], [0.262, 2.7, 24.501], [9.012, 3.848, 24.078], [5.435, 5.256, 20.302], [7.48, 1.929, 19.002], [3.761, 5.141, 24.452], [9.01, 2.376, 22.689], [9.644, 0.164, 13.922], [3.761, 7.949, 24.504], [7.262, 2.699, 24.507], [8.973, 9.934, 20.479], [9.613, 2.331, 18.241], [1.902, 2.552, 19.061], [9.014, 9.097, 24.08], [0.263, 7.949, 24.503], [0.263, 10.391, 24.454], [5.391, 4.387, 15.577], [3.88, 1.946, 19.043], [9.859, 8.214, 17.675], [4.303, 3.641, 20.095], [3.301, 0.014, 18.563], [4.794, 6.064, 18.332], [0.917, 0.1, 17.554], [0.261, 5.141, 24.452], [2.013, 3.847, 24.078], [2.912, 6.385, 17.204], [8.182, 4.586, 15.689], [6.953, 6.96, 16.655], [7.262, 10.39, 24.454], [0.313, 8.928, 20.375], [5.903, 8.788, 18.662], [9.014, 5.1, 22.494], [1.548, 5.72, 18.452], [2.013, 10.35, 22.497], [5.513, 5.101, 22.495], [5.513, 2.376, 22.691], [7.255, 3.834, 19.693], [5.513, 3.847, 24.078], [7.262, 6.512, 22.978], [10.142, 1.676, 15.209], [7.575, 1.073, 20.859], [3.587, 0.972, 20.876], [2.013, 2.375, 22.689], [7.366, 8.914, 20.809], [3.762, 2.7, 24.504], [3.762, 1.26, 22.98], [2.515, 9.587, 17.007], [7.263, 7.949, 24.505], [2.011, 5.101, 22.495], [2.013, 9.097, 24.079], [7.21, 6.17, 20.833], [3.953, 8.851, 20.793], [0.261, 6.511, 22.977], [5.513, 9.097, 24.08], [0.261, 1.261, 22.978], [2.012, 7.627, 22.687], [3.762, 10.391, 24.455], [0.207, 0.949, 20.712], [7.272, 1.97, 16.996], [2.37, 9.8, 20.363], [10.273, 9.456, 15.477], [7.261, 1.261, 22.98], [3.762, 6.512, 22.977], [5.656, 9.82, 20.369], [4.148, 7.962, 16.642], [4.134, 2.861, 17.305], [0.195, 9.271, 12.947], [6.951, 1.064, 11.676], [8.103, 0.053, 15.545], [0.271, 2.252, 19.545], [2.623, 6.269, 12.384], [2.201, 8.224, 18.696], [10.456, 3.779, 13.723], [4.501, 0.75, 13.072], [6.838, 4.003, 14.733], [3.771, 6.154, 20.877], [6.664, 4.552, 13.102], [5.592, 7.528, 17.601], [8.058, 10.377, 12.877], [7.13, 2.296, 14.425], [5.698, 1.04, 19.131], [9.061, 5.771, 18.362], [8.422, 6.017, 16.724], [10.336, 3.673, 20.46], [8.557, 0.098, 18.63], [2.156, 4.618, 20.354]]}, "structure_after_r2SCAN": {"cell_angstrom": [10.5, 10.5, 30.0], "elements": "O Si Si O O O Si O O O O Si O Si Si O Si Si O O O Si Si O O O O O O O O O Si O O O Si Si O O O Si O O O O Si O Si O Si O O O O Si O O Si Si O O Si Si O O Si O Si O O O Hf O O Hf O O Hf O O O Hf Hf Hf O O Hf O O Hf O O Hf O O O Hf O O O O O O Hf Hf O O O O O O O O O O O Hf Hf O O O O O O Hf Hf O O Hf O O Hf Hf Hf O O O O Hf O Hf Hf Hf O O O Bi O Ge Bi O Bi O Ge O O Ge O O O O Ge O O Bi", "tags": "1101111001111010111110111011011110010100000000110000011001111100100100001221221122211221221112221111111221112112122212211121221222112222211112211111111111111111111111", "positions_angstrom": [[2.383, 1.536, 12.083], [2.31, 8.496, 9.519], [0.545, 3.571, 9.094], [9.212, 4.719, 12.318], [0.068, 4.696, 10.132], [4.578, 3.228, 12.015], [4.098, 3.704, 15.955], [4.433, 6.752, 5.507], [5.133, 9.379, 6.003], [0.477, 0.405, 10.444], [4.818, 5.489, 9.675], [9.665, 5.627, 11.076], [4.64, 5.776, 12.185], [8.955, 9.348, 7.143], [4.205, 1.017, 14.694], [5.259, 4.156, 5.563], [0.079, 8.492, 11.585], [1.01, 1.667, 11.272], [9.798, 6.731, 15.653], [4.385, 1.296, 10.377], [10.502, 6.866, 11.768], [8.358, 6.497, 8.397], [10.568, 8.051, 16.208], [1.697, 7.755, 16.246], [1.415, 2.616, 10.008], [4.256, 7.725, 7.944], [8.695, 6.374, 9.985], [3.065, 4.963, 15.999], [6.817, 6.023, 8.321], [5.56, 0.696, 15.529], [9.372, 8.996, 10.624], [10.425, 1.994, 12.463], [4.901, 10.404, 9.666], [9.848, 2.943, 8.119], [9.446, 10.3, 8.357], [3.766, 2.594, 14.805], [4.066, 5.213, 5.941], [3.954, 1.752, 11.872], [5.896, 3.523, 7.973], [5.955, 1.586, 6.048], [10.474, 4.151, 5.83], [6.244, 3.152, 6.427], [1.408, 8.662, 8.18], [2.59, 8.597, 5.94], [10.284, 9.016, 6.218], [8.441, 7.936, 7.717], [5.604, 4.486, 11.906], [8.48, 1.148, 10.276], [6.064, 0.06, 6.661], [7.864, 3.404, 6.241], [1.165, 8.214, 6.647], [2.559, 4.74, 5.493], [1.379, 4.453, 7.996], [6.096, 9.897, 10.604], [3.094, 10.543, 15.294], [1.242, 4.994, 6.445], [0.971, 6.608, 6.476], [2.67, 6.862, 9.668], [7.059, 1.264, 15.676], [9.493, 10.473, 9.937], [1.799, 4.534, 12.813], [6.574, 4.223, 10.545], [9.262, 3.897, 6.905], [3.867, 6.323, 8.734], [3.558, 9.493, 9.614], [5.434, 0.229, 8.161], [4.122, 8.143, 6.346], [1.542, 8.643, 10.901], [6.134, 4.733, 9.034], [9.126, 5.378, 7.547], [7.634, 10.082, 6.504], [3.843, 5.244, 7.54], [9.788, 0.678, 16.947], [5.656, 7.634, 22.735], [5.654, 10.358, 22.542], [8.964, 5.081, 20.353], [9.155, 7.634, 22.734], [7.407, 5.148, 24.496], [0.585, 7.386, 19.153], [0.175, 6.288, 20.796], [9.158, 10.357, 22.542], [0.404, 2.707, 24.546], [9.155, 3.855, 24.123], [5.594, 5.281, 20.348], [7.623, 1.962, 19.043], [3.904, 5.148, 24.497], [9.153, 2.383, 22.734], [9.689, 0.171, 13.949], [3.904, 7.956, 24.548], [7.405, 2.706, 24.552], [9.129, 9.956, 20.521], [9.766, 2.351, 18.243], [2.032, 2.545, 19.102], [9.156, 9.104, 24.125], [0.406, 7.956, 24.548], [0.406, 10.399, 24.499], [5.511, 4.448, 15.626], [4.023, 1.978, 19.069], [10.002, 8.228, 17.718], [4.46, 3.667, 20.112], [3.42, 0.062, 18.592], [4.964, 6.148, 18.377], [1.046, 0.097, 17.526], [0.404, 5.149, 24.497], [2.156, 3.854, 24.123], [3.082, 6.467, 17.286], [8.294, 4.652, 15.661], [7.122, 7.025, 16.683], [7.405, 10.397, 24.499], [0.474, 8.955, 20.396], [6.058, 8.891, 18.658], [9.157, 5.108, 22.539], [1.744, 5.752, 18.532], [2.156, 10.357, 22.542], [5.656, 5.108, 22.54], [5.656, 2.383, 22.736], [7.399, 3.854, 19.758], [5.656, 3.855, 24.123], [7.405, 6.519, 23.023], [10.25, 1.684, 15.206], [7.684, 1.064, 20.892], [3.731, 1.002, 20.91], [2.156, 2.382, 22.734], [7.531, 8.923, 20.822], [3.905, 2.707, 24.549], [3.905, 1.268, 23.025], [2.683, 9.635, 17.028], [7.406, 7.956, 24.55], [2.154, 5.108, 22.54], [2.155, 9.104, 24.124], [7.353, 6.204, 20.88], [4.136, 8.882, 20.806], [0.404, 6.518, 23.022], [5.656, 9.104, 24.125], [0.404, 1.268, 23.024], [2.155, 7.634, 22.732], [3.905, 10.398, 24.5], [0.328, 0.984, 20.755], [7.37, 2.046, 17.038], [2.547, 9.817, 20.412], [10.328, 9.456, 15.49], [7.404, 1.268, 23.025], [3.905, 6.519, 23.022], [5.84, 9.875, 20.407], [4.314, 8.037, 16.668], [4.216, 2.925, 17.334], [0.221, 9.279, 12.951], [6.975, 1.053, 11.676], [8.188, 0.118, 15.576], [0.398, 2.279, 19.575], [2.693, 6.309, 12.54], [2.367, 8.245, 18.714], [10.496, 3.786, 13.754], [4.558, 0.826, 13.089], [6.928, 4.066, 14.737], [3.914, 6.154, 20.912], [6.688, 4.577, 13.101], [5.762, 7.603, 17.626], [8.11, 10.409, 12.883], [7.257, 2.361, 14.451], [5.838, 1.088, 19.146], [9.205, 5.772, 18.377], [8.57, 6.047, 16.745], [10.43, 3.684, 20.485], [8.707, 0.141, 18.67], [2.315, 4.617, 20.409]]}, "run_times": ["melt and quench of 2 cells with the learned potential PET-MAD, 64 runs (166 atoms): 2,166 to 7,622 s each on 4 vCPUs (AMD EPYC, Intel Xeon).", "r²SCAN relaxation, 128 runs (166 atoms): 136 to 1,329 s each on 16 vCPUs (AMD EPYC, Intel Xeon).", "HSE06 single point, 4 runs (166 atoms): 404 to 640 s each on 16 vCPUs (AMD EPYC, Intel Xeon)."]}